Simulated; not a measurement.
{"formula": "HgZn(AsO4)(OH)", "space_group": "Pnma", "property": "relaxed structure and formation energy", "method": {"name": "r²SCAN", "program": "dft", "known_error": "On oxides and halides in our tests, it missed measured formation enthalpies by 0.07 eV per atom and volumes by 1% on average. Its competing phases and elements may have used any of our builds. Put on one zero, their energies agreed within 0.13 meV per atom in nine of ten, but about one magnetic run in fifty ended in another state."}, "notes": ["The values with spin–orbit coupling rest on a further run, with no atom moved. All the others leave it out.", "The hull is built from a list of measured and predicted phases of these elements, in the same method. Most of those were relaxed by a learned potential and then loosely by DFT, which in a few left the potential's cell as it was.", "A label such as O1 counts that element's sites, in the structure's order.", "Our list of phases has no other structure of this formula, so none was compared.", "The gap of an oxide of Zn, Cd, In or tetravalent Sn in r²SCAN is often half the real one."], "structure": {"cell": {"a": 7.713, "b": 6.267, "c": 8.679}, "sites": [["Hg", "4c", 0.1075, 0.25, 0.3302], ["Zn", "4a", 0, 0, 0], ["H", "4c", 0.2583, 0.25, 0.0519], ["As", "4c", 0.15, 0.25, 0.6858], ["O", "4c", 0.1386, 0.25, 0.0874], ["O", "4c", 0.3351, 0.25, 0.5788], ["O", "4c", 0.4888, 0.25, 0.9517], ["O", "8d", 0.136, 0.024, 0.7913]], "relaxed_in": "r²SCAN", "before_relaxation": {"source": "a measured one from the Crystallography Open Database", "space_group": "Pnma", "cell": {"a": 7.683, "b": 6.246, "c": 8.669}, "sites": [["Hg", "4c", 0.1096, 0.25, 0.3296], ["Zn", "4a", 0, 0, 0], ["H", "4c", 0.236, 0.25, 0.056], ["As", "4c", 0.147, 0.25, 0.6834], ["O", "4c", 0.1389, 0.25, 0.0879], ["O", "4c", 0.3318, 0.25, 0.5768], ["O", "4c", 0.4859, 0.25, 0.9532], ["O", "8d", 0.1336, 0.0245, 0.7887]]}}, "values": {"formation_energy_eV_per_atom": -1.218, "energy_above_hull_meV_per_atom": 0, "cohesive_energy_eV_per_atom": 3.59, "band_gap_eV": 2.13, "gap_is_direct": true, "least_direct_gap_eV": 2.13, "density_g_per_cm3": 6.68, "volume_Å3_per_atom": 11.65, "magnetic_order": "none", "formation_energy_with_spin_orbit_eV_per_atom": -1.215, "band_gap_with_spin_orbit_eV": 2.14, "least_direct_gap_with_spin_orbit_eV": 2.14, "dimensions_of_bonding": 3, "is_polar": false, "nearest_neighbours_Å": {"H–O": 0.97, "As–O": 1.69, "Zn–O": 2.04, "Hg–O": 2.1}, "neighbours": {"Hg": "7 O (2 at 2.10 to 2.12 and 5 at 2.64 to 2.78 Å, the nearest two 161° apart)", "Zn": "6 O (2 at 2.04, 2 at 2.10 and 2 at 2.13 Å) [ZnO₆ octahedron, angles 82 to 98°]", "H": "1 O at 0.97 Å, facing 1 O at 1.98 Å (O–H···O 172°)", "As": "4 O (2 at 1.69, 1 at 1.70 and 1 at 1.72 Å) [AsO₄ tetrahedron, angles 103 to 114°]", "O1": "1 H at 0.97 Å, 2 Zn at 2.04 Å and 1 Hg at 2.12 Å", "O2": "1 As at 1.70 Å, 2 Zn at 2.13 Å and 1 Hg at 2.78 Å", "O3": "1 As at 1.72 Å and 1 Hg at 2.10 Å (As–O–Hg 108°)", "O4": "1 As at 1.69 Å, 1 Zn at 2.10 Å (As–O–Zn 124°) and 2 Hg at 2.64 and 2.75 Å"}, "shortest_distances_of_other_pairs_Å": {"Hg–As": 3.1, "Zn–Zn": 3.13, "Hg–Zn": 3.37}, "lowest_mixture_of_other_formulas": [{"formula": "Zn2(AsO4)(OH)", "space_group": "Pnnm", "share_of_atoms": 0.448, "formation_energy_eV_per_atom": -1.489, "structure_is_from": "the Materials Project"}, {"formula": "Hg3(AsO4)2", "space_group": "P2_1/c", "share_of_atoms": 0.349, "formation_energy_eV_per_atom": -0.946, "structure_is_from": "the Materials Project"}, {"formula": "Zn3(AsO4)2·8H2O", "space_group": "C2/m", "share_of_atoms": 0.142, "formation_energy_eV_per_atom": -1.225, "structure_is_from": "the Materials Project"}, {"formula": "HgO", "space_group": "Pnma", "share_of_atoms": 0.061, "formation_energy_eV_per_atom": -0.403, "structure_is_from": "the Materials Project"}], "energy_above_that_mixture_meV_per_atom": -22}, "measured": ["Measured at 295 K: a = 7.683 Å, b = 6.246 Å and c = 8.669 Å (Weil, Acta Crystallographica E, 2004; COD 2203142). The relaxed volume is 0.8% larger. In the measured cell, the relaxed fractional coordinates put every atom but H within 0.04 Å of its measured place, and every H within 0.18 Å. A measured place of H is often rough, above all where it was found with X-rays, which hardly see H and put it too near the atom that it is bonded to.", "Measured: volume 11.56 Å³/atom (295 K, diffraction)."], "notes_on_the_results": {"notes": ["DFT reaches this structure both by itself and after a learned potential has taken the relaxation's first steps. No distortion of lower symmetry was looked for, except any that an order of spins or orbitals brings, so the crystal may be unstable against one.", "Through its 7 O, Hg shares edges with 2 Hg, 4 Zn and 1 As, and corners with 4 As. Through its 6 O, Zn shares edges with 4 Hg and 2 Zn, and corners with 4 As. Through its 4 O, As shares an edge with 1 Hg, and corners with 4 Hg and 4 Zn.", "The formation energy is relative to solid Hg, hcp Zn, H₂ molecules, black As (not its usual form) and O₂ molecules.", "The relaxed crystal is itself among the listed phases, one from the Materials Project, and the Materials Project or the COD lists a sample in its space group.", "No moments survive from a start with parallel spins.", "The band gap is direct, at Γ."]}, "run_times": {"relaxation_and_ground_state": ["The learned potential PET-MAD, first guess at the structure, which DFT may not use (36 atoms): 16 s on 4 vCPUs (AMD EPYC).", "r²SCAN single point, 3 runs (36 atoms): from 18 s (16 k-points) to 31 s (24 k-points, spin-polarised) on 4 vCPUs (AMD EPYC), summing to 77 s.", "r²SCAN single point (36 atoms, 96 k-points): 13 s on 16 vCPUs (AMD EPYC).", "r²SCAN relaxation, 2 runs (36 atoms, 7 steps): 14 s (16 k-points) and 15 s (24 k-points) on 16 vCPUs (AMD EPYC).", "r²SCAN single point with band energies (36 atoms, 24 k-points, bands at 57 k-points): 17 s on 16 vCPUs (AMD EPYC).", "r²SCAN single point with band energies (36 atoms, 24 k-points, bands at 4 k-points): 18 s on 4 vCPUs (AMD EPYC).", "r²SCAN+SOC single point with band energies (36 atoms, 16 k-points, bands at 13 k-points): 23 s on 16 vCPUs (AMD EPYC).", "Together these used 29 vCPU-minutes."]}}